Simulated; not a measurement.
{"material": "amorphous Ni₅₄Si₂₇Zr₁₉", "nominal_atomic_percent": {"Ni": 54.0, "Si": 27.0, "Zr": 19.0}, "how_its_cells_were_made": "The learned potential PET-MAD-S 1.6 cooled 6 melts of about 100 atoms (starting temperature 2000 to 2300 K) at 22 to 26 K/ps, with its pressure corrected to DFT's, to 45% of their starting temperature, and then to 300 K in a few ps. VASP, in r²SCAN at one k-point, without spin, then relaxed each glass's atoms and volume at 0 K. So fast a quench leaves more disorder than a real glass has, and the composition may really crystallise or unmix.", "cell": "Number 3 of 6. One cell's values scatter about the glass's.", "atoms_in_the_cell": {"Ni": 54, "Si": 27, "Zr": 19}, "structure": {"method": "A learned potential's quench, relaxed in r²SCAN by VASP.", "cubic_cell_side_angstrom": 10.942, "positions_angstrom": {"Ni": [[8.14, 7.23, 4.99], [1.22, 6.39, 9.94], [0.9, 7.72, 5.15], [2.72, 9.02, 4.15], [10.17, 6.01, 5.8], [1.42, 6.53, 7.24], [3.83, 5.88, 7.14], [5.12, 5.18, 3.58], [10.28, 0.52, 6.91], [10.45, 4.8, 0.48], [6.63, 8.78, 3.59], [3.57, 6.04, 10.84], [2.82, 0.6, 4.83], [7.98, 4.66, 8.95], [1.79, 6.19, 1.55], [2.63, 3.08, 4.35], [2.04, 0.9, 10.91], [3.62, 2.28, 9.47], [5.19, 9.53, 9.86], [10.06, 7.4, 3.54], [1.29, 3.87, 2.43], [0.76, 1.71, 3.47], [7.85, 8.0, 7.29], [3.47, 10.16, 6.95], [9.18, 0.5, 3.07], [5.55, 0.44, 8.09], [9.61, 9.53, 8.25], [6.57, 0.29, 3.1], [10.81, 3.89, 4.57], [6.82, 4.03, 5.22], [5.89, 4.35, 7.45], [8.85, 1.23, 0.4], [1.35, 10.5, 9.01], [10.47, 10.04, 10.73], [6.81, 0.27, 10.39], [4.35, 3.05, 0.76], [8.54, 8.2, 9.95], [7.01, 7.42, 1.01], [10.59, 9.51, 2.2], [8.65, 5.67, 2.04], [0.99, 9.06, 7.11], [5.34, 0.55, 5.45], [2.21, 4.5, 8.37], [0.99, 2.26, 5.97], [5.5, 8.97, 7.46], [2.18, 10.76, 2.43], [0.01, 2.28, 10.83], [8.08, 3.75, 0.42], [10.78, 4.15, 9.06], [8.13, 0.92, 8.32], [5.48, 9.35, 1.56], [7.2, 3.81, 2.91], [1.18, 2.04, 8.52], [4.82, 9.2, 5.22]], "Si": [[6.46, 2.11, 6.73], [9.85, 8.41, 6.11], [8.35, 5.98, 10.72], [3.53, 10.92, 9.16], [6.84, 1.99, 1.36], [1.23, 7.95, 2.89], [0.57, 4.36, 6.85], [9.93, 1.64, 4.92], [0.49, 8.47, 9.32], [7.78, 5.65, 6.79], [7.26, 9.69, 8.73], [4.92, 7.75, 0.14], [3.42, 4.67, 2.19], [0.11, 0.62, 1.48], [4.52, 4.35, 5.55], [10.83, 5.49, 2.78], [9.09, 2.79, 9.6], [4.34, 4.59, 9.18], [2.51, 2.02, 1.99], [8.81, 9.24, 3.78], [10.26, 0.73, 9.19], [2.99, 7.99, 6.14], [8.74, 5.03, 4.3], [4.43, 10.4, 3.38], [7.57, 1.96, 4.34], [6.88, 6.53, 3.16], [1.59, 0.35, 6.89]], "Zr": [[2.29, 9.07, 0.48], [6.3, 2.61, 9.54], [3.6, 2.23, 6.92], [9.6, 3.0, 2.34], [4.56, 0.55, 0.74], [4.14, 7.42, 2.7], [6.27, 6.71, 8.98], [4.91, 2.39, 3.53], [7.82, 10.53, 5.96], [3.23, 7.82, 8.81], [9.01, 3.18, 6.83], [2.14, 5.55, 4.7], [0.36, 10.27, 4.57], [8.06, 9.82, 1.12], [9.9, 6.45, 8.37], [10.4, 7.41, 0.74], [5.88, 5.01, 0.91], [5.64, 6.95, 5.71], [1.97, 3.9, 10.76]]}}, "density": {"method": "The volume that VASP's r²SCAN gave after the learned potential's quench.", "known_error": "Against 31 measured amorphous metals it was 3% high on average, and its root-mean-square error in a change was 9%.", "g_per_cm3": 7.18}, "resistivity": {"method": "Calculated by the Kubo–Greenwood formula, in r²SCAN without spin, by our plane-wave PAW DFT code, at 500 eV on a shifted 3×3×3 mesh. The formula's delta function is broadened to a half-width of 0.1 eV at 1/e of its height. The conductivity is averaged over the axes. The structure is VASP's relaxed one, with no thermal motion, so the temperature enters only by the Fermi function. Spin–orbit coupling, localisation beyond the cell, and a real sample's impurities, voids and surfaces are left out.", "known_error": "It narrowly missed our bar on 93 measured amorphous metals with under 40% of Mn, Fe and Co. It was about 10% low on average, and the root-mean-square error of the logarithm was 26% (32% among films), against 53% for one constant. By a split made afterwards, the 71 that are based on transition metals give 21% against 28%, with 83% of clearly different pairs in the right order, where our bar is 85%. All ten that measure over 300 µΩ cm came out at 0.4 to 0.7 of that. Only one of the 93 held nitrogen, and none was a boride or phosphide of an early transition metal.", "at_300_k_microohm_cm": 215.0, "at_other_broadenings_microohm_cm": {"0.05 eV": 215.0, "0.2 eV": 202.0, "0.4 eV": 189.0}, "notes_on_the_results": {"cautions": ["The ten checked alloys that were calculated at over 200 µΩ cm came out at 0.5 to 1.4 of their measured values, and mostly too low."]}}, "density_of_states": {"method": "Our sums over the same levels, in r²SCAN without spin, by our plane-wave PAW DFT code, each broadened by exp(−x²/s²) with s = 0.15 eV, and counting both spins.", "known_error": "It wasn't checked against measurements. A measured Sommerfeld coefficient is larger than the bare one, by the electrons' coupling to vibrations and spins.", "at_the_fermi_level_per_ev_and_atom": 0.51}, "run_times": ["r²SCAN ground state and Kubo–Greenwood sums in our DFT code (100 atoms): 197 s on 16 vCPUs (AMD EPYC)."]}